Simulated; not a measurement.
{"title": "Selective deposition: HfCl₄ [hafnium tetrachloride] on a layer of the inhibitor SiMe₃(NMe₂) [(dimethylamino)trimethylsilane] on β-Si₃N₄(0001) with 6.0 OH and 6.0 NH per nm²", "layer": {"each_molecule_binds_by": "SiMe₃(NMe₂) + H* → SiC₃H₉* + C₂H₇N", "molecules_in_the_full_cell": 3, "molecules_per_nm2": 2.0, "note": "The layer is taken as given here, whether or not it would form and last at a process's temperature."}, "notation": "A star marks what is bound to the surface, and an inhibitor's group is written as its formula in square brackets.", "series": [{"series": "Selective deposition: HfCl₄ [hafnium tetrachloride] on a layer of SiMe₃(NMe₂) [(dimethylamino)trimethylsilane] on each surface", "what_changes": "the surface"}, {"series": "Selective deposition: each precursor on a layer of SiMe₃(NMe₂) [(dimethylamino)trimethylsilane] on β-Si₃N₄(0001) with 6.0 OH and 6.0 NH per nm²", "what_changes": "the precursor"}, {"series": "Selective deposition: HfCl₄ [hafnium tetrachloride] on a layer of each inhibitor on β-Si₃N₄(0001) with 6.0 OH and 6.0 NH per nm²", "what_changes": "the inhibitor"}], "method": {"slab": "The slab was cut from the bulk crystal, with five atomic planes. Its lowest layers are held at the bulk's places, and their cut bonds are capped with H. Its top was annealed with the learned potential PET-MAD-S 1.6, and r²SCAN+rVV10 then chose among several forms. Learned potentials proposed the layer's packing. For this record DFT relaxed all but the 60 held atoms of the slab's 186 (Si₄₈C₉H₆₀N₆₀O₉), in a periodic cell of 13.16 by 13.16 Å at 120° (1.50 nm²) that is 30 Å high. Those atoms and that height are the full layer's.", "dft": "Plane-wave PAW DFT, with a cutoff of 540 eV (around which the plane waves fade out), the Γ point alone, Gaussian smearing of 0.01 eV and a dipole correction. Each gas is one molecule in a box, at the same cutoff. Structures were converged on r²SCAN+rVV10's own forces, to 0.05 eV/Å, or at worst 0.1, unless a doubt says otherwise, by our optimiser, in which a learned potential only chooses the next point. Each energy is then a single point with a search for lower electronic states, magnetic ones included. The values in HSE06-D3(BJ), optB88-vdW, rev-vdW-DF2 and ωB97M-V are such single points on r²SCAN+rVV10's structures, and not those methods' own minima or saddles.", "search": "The structures were proposed by the potential PET-MAD (PET-MAD-S 1.6, learned from r²SCAN without spin), with D3(BJ) added. For binding, the whole precursor was dropped on the layer from up to 30 starts, and the lowest were briefly annealed with the layer. A reaction's own start counts as bound too, unless the potential's way in to it has a hump that would hinder it. A lower start behind such a hump is noted, or listed as a reaction if it binds by over 1.8 eV. Each search's energies count from the lowest, in DFT, of a few forms of the layer alone, among them any lower one that it had itself made. These reactions were searched, unless a note says otherwise: the sort that is fastest on the clean face and up to two others, at the roomiest places that the layer leaves, and the likeliest of a few sorts of attack on the inhibitor. For each, the precursor was lowered into the layer from up to 30 starts, held with its bonds half made, and annealed. The lowest structures were climbed to saddles, or scanned along those bonds. Where the top was low, the precursor was also drawn back out by stages, to look for a higher point on its way in. DFT then converged the best path's top and its products, but didn't follow the path between them. A saddle has a negative curvature in DFT along the reacting bonds, and may have soft unstable motions besides. Where none was reached, the top is a structure that springs held, without the springs' energy, which can lie above or below the true saddle. Where the way in has a top too, the values are for the one whose free energy at 500 K is estimated to be higher, and each rate takes whichever is higher by its own method and temperature. A second learned potential also annealed some of the best structures, and its structure is used where DFT found that clearly lower. A lower pose or path, or another reaction altogether, may exist.", "states": "All of these are r²SCAN+rVV10's, unless a key names another method. An atom's number is its place in the cell, and a bonded neighbour is any atom within about 1.3 times the sum of the covalent radii, which at a saddle can be a mere contact. Energies count from the surface before the step, with any arriving gas far away. A slab's gap and edges are those of the whole thin slab at its k-points, surface states and underside included, so they aren't the material's own. The dipole is the whole cell's, and is positive where its positive end is on top. The room above a site is the mean distance to the inhibitors' nearest heavy atom from points 1.5, 3 and 4.5 Å above it, each counted up to 6 Å. Positions are those of the precursor and the atoms that hold it, with the vacuum along +z.", "rates": "Rates are by transition-state theory, from each named method's energies on r²SCAN+rVV10's structures, with a value for each temperature. The spread is the range of the methods' logarithms. rev-vdW-DF2 and optB88-vdW are close kin, so their agreement shows little. Gases are ideal, with their translation, rigid rotation, symmetry number and spin. Vibrations from the clean face are r²SCAN+rVV10's harmonic ones for the same sort of state without the inhibitor, so they leave out any entropy that crowding takes. Estimated vibrations come from a rule of ours, which turns a gas's rigid motions into soft vibrations and is fitted to calculated ones, so their prefactors are only typical ones. On 919 calculated states, most of them outside that fit, it misses the free energy's thermal part by 12% on average (about 13-fold in a rate at 280 °C), and by far more with bulky ligands, so it's shifted to match a like calculated state where there is one. Every site is taken to cover 0.2 nm², to match the calculated one, to ignore its neighbours and to trap each molecule that strikes it while it's empty. Desorption follows from that by detailed balance. “At once” marks a constant over kT/h, about 10¹³ s⁻¹, where this theory fails and no spread is given. A reaction's rate is how fast an unreacted site is converted for good, if that were its only reaction. A product can fall back until its by-product leaves, or until a further step uses it up, which is assumed to take a second. Only the time that a site spends unreacted is counted, so a rate can exceed that step's. The rate includes the wait for a molecule, so it can't exceed the collisions, and methods that all reach that limit may still differ on the barrier. Tunnelling, other conformers and a weakly bound molecule's free gliding are left out, so the spread isn't the whole error. These are single steps on an ideal face, and not rates of growth."}, "known_errors": ["This method's transition states missed our check against measurements: r²SCAN+rVV10 put 18 of 19, mostly of small molecules on silicon and metals, lower against the gas than experiments do, and was off by 0.38 eV on average (76% of their mean size, or 3.7 decades in a rate at 250 °C), and rev-vdW-DF2 by 0.30 eV (59%). A second check judged r²SCAN+rVV10's mean errors by pass marks that we fixed beforehand. Its measurements are mostly of small molecules, and its desorptions mostly of weakly bound ones, near 200 K. The 55 free-energy barriers to desorption from metals were 22% off, mostly too high, which passes, but is no better than guessing one value for all (rev-vdW-DF2 was 30% off, mostly too low, and misses). Without Au and Ag r²SCAN+rVV10's error is 32%, which would miss. The 31 on bare oxides and graphite were 18% off, which passes (rev-vdW-DF2 was 29% off, and misses). The 20 prefactors of desorption were 1.5 decades off, mostly too high, which only just passes, but is no better than guessing one value for all. The 16 free-energy barriers to a first reaction on metals were 26% off, mostly too low, which misses (rev-vdW-DF2 was 26% off, mostly too low, and misses). The 14 free-energy barriers to a layer's decomposition on metals were 51% off, mostly too high, which misses, and is no better than guessing one value for all (rev-vdW-DF2 was 50% off, and misses). The worst was four times too high, in a perfect layer that left its fragments no free site, and 3 more layers gave no value. The 10 chances that a precursor reacts at a collision were 4.2 decades off, too high in 8, which misses, and is no better than guessing one value for all (rev-vdW-DF2 was 4.0 decades off, too high in 8, and misses). About half of those references are our estimates from the dose that saturates a face, whereas the calculation is for its best site. The 12 chances that H₂ or CH₄ reacts at a collision with a metal were 1.6 decades off, too high in 12, which passes (rev-vdW-DF2 was 1.0 decades off, too high in 10, and passes). The 43 full layers' densities were 27% off, which misses. On metals the outcome was right for 42 of 43 molecules that react on heating, and 18 of 27 that leave whole, which misses. Another 5 of its slowest cases hadn't ended. No rate was checked for a precursor of Mo, Ru or Hf, on a native oxide, or for any precursor on a layer.", "The layer is one packing in a small periodic cell, on an ideal slab, and a missing molecule repeats in every cell. A real layer has a range of gaps, and boundaries and dirt, and can spread aside to make room. A co-reactant can also change it, as by hydrolysing a silane's remaining ligands. So these numbers don't say whether a real film grows. No barrier in a layer has been checked against a measurement.", "Forty cases on layers were searched again, from another seed and with twice the effort. In r²SCAN+rVV10, 76 bound states moved by 0.06 eV on average (5% of the binding), and three were lower by 0.2 to 0.9 eV. 126 reactions' tops moved by 0.15 eV (13% of their mean distance from the gas's level): 12 were lower by 0.2 to 1.3 eV, and 14 higher by 0.2 to 1.0. So the fastest rate at 250 °C moved over a hundredfold on 17 of 75 faces. Both searches share their potentials and their rules for sites, and can miss the same path.", "Outside the rates, energies are electronic ones, extrapolated to no smearing, with no zero-point, thermal or entropy terms and no spin–orbit coupling. They hold for this slab and coverage, and the slab's size wasn't varied for this case.", "These are calculated steps on ideal slabs, and no forecast of whether or where a film grows, even where the methods agree. A rule that we built on such steps called 22 of 50 published cases of selective deposition rightly (44%), where always saying “no selectivity” gets 25.", "The hydroxylated Si₃N₄ slab isn't in its lowest form. The values here count from the slab as it was prepared, unless they say otherwise."], "on_the_full_layer": {"the_layer_alone": {"room_above_the_roomiest_site_Å": 3.5, "gap_eV": {"r²SCAN+rVV10": 4.68, "HSE06-D3(BJ)": 5.07}, "band_edges_from_the_vacuum_eV": {"r²SCAN+rVV10": {"highest_filled": -5.5, "lowest_empty": -0.82}, "HSE06-D3(BJ)": {"highest_filled": -6.12, "lowest_empty": -1.05}}, "dipole_e_Å": -0.29}, "binding": {"value": {"quantity": "adsorption energy of the whole precursor, which is negative where it binds", "eV": {"r²SCAN+rVV10": -0.35, "HSE06-D3(BJ)": -0.45, "optB88-vdW": -0.44, "rev-vdW-DF2": -0.25, "ωB97M-V": -0.4}, "agreement": "The slab's 5 methods with dispersion agree on the sign, and span 0.20 eV, or 57% of r²SCAN+rVV10's value."}, "held_by": "no bond or hydrogen bond, going by distances", "shortest_distances_Å": {"its Hf to an inhibitor's H": 3.37}, "height_of_its_Hf_above_the_undisturbed_layer's_highest_heavy_atom_Å": 2.7, "bader_charge_of_the_bound_molecule_e": 0.0}, "reactions": [{"sort": "exchange of its Cl with the face's O–H", "equation": "O–H* + HfCl₄ → O–HfCl₃* + HCl"}, {"sort": "an attack across the Si–O bond that anchors the inhibitor", "equation": "O–[C₃H₉Si]* + HfCl₄ → O–HfCl₃* + [C₃H₉Si]Cl", "outcome": "DFT converged a saddle, which in the learned potential leads from the whole precursor to the products. On the way in between the inhibitors, the potential found no hump that lay above both its own top of the reaction and a level 1.1 eV under the gas.", "values": [{"quantity": "energy of the saddle, from the layer and the gas apart", "eV": {"r²SCAN+rVV10": 1.5, "HSE06-D3(BJ)": 1.34, "optB88-vdW": 1.5, "rev-vdW-DF2": 1.74, "ωB97M-V": 1.23}, "agreement": "The slab's 5 methods with dispersion agree on the sign, and span 0.51 eV, or 34% of r²SCAN+rVV10's value."}, {"quantity": "barrier, from the bound precursor to the saddle", "eV": {"r²SCAN+rVV10": 1.85, "HSE06-D3(BJ)": 1.79, "optB88-vdW": 1.94, "rev-vdW-DF2": 1.99, "ωB97M-V": 1.63}, "agreement": "The slab's 5 methods with dispersion span 0.36 eV, or 19% of r²SCAN+rVV10's value."}, {"quantity": "reaction energy with all the products on the surface, from the layer and the gas apart", "eV": {"r²SCAN+rVV10": 0.45, "HSE06-D3(BJ)": 0.34, "optB88-vdW": 0.39, "rev-vdW-DF2": 0.64, "ωB97M-V": 0.26}, "agreement": "The slab's 5 methods with dispersion agree on the sign, and span 0.38 eV, or 84% of r²SCAN+rVV10's value."}, {"quantity": "reaction energy with its last product in the gas, from the layer and the gas apart", "eV": {"r²SCAN+rVV10": 0.64, "HSE06-D3(BJ)": 0.64, "optB88-vdW": 0.74, "rev-vdW-DF2": 0.8, "ωB97M-V": 0.51}, "agreement": "The slab's 5 methods with dispersion agree on the sign, and span 0.29 eV, or 45% of r²SCAN+rVV10's value."}], "states": [{"state": "the reaction's top", "energy_eV": 1.5, "lengths_Å": {"Si148–Cl188": 2.5, "Hf187–O141": 2.19, "Si148–O141": 2.32, "Hf187–Cl188": 2.46}, "height_of_its_Hf_above_the_undisturbed_layer's_highest_heavy_atom_Å": -1.2, "bonded_neighbours_Å": {"O141": "Si90 1.65, Hf187 2.19", "Si148": "C153 1.85, C157 1.87, C149 1.87, Cl188 2.50", "Hf187": "O141 2.19, O142 2.19, Cl188 2.46, Cl189 2.47, Cl190 2.47, Cl191 2.49, N102 2.46", "Cl188": "Hf187 2.46, Si148 2.50"}, "bader_charges_e": {"O141": -1.55, "Si148": 2.85, "Hf187": 2.57, "Cl188": -0.65}, "gap_eV": {"r²SCAN+rVV10": 3.5, "HSE06-D3(BJ)": 4.55}, "dipole_e_Å": -0.88}, {"state": "the products on the surface", "energy_eV": 0.45, "lengths_Å": {"Si148–Cl188": 2.17, "Hf187–O141": 1.97, "Si148–O141": 4.23, "Hf187–Cl188": 2.68}, "height_of_its_Hf_above_the_undisturbed_layer's_highest_heavy_atom_Å": -0.8, "bonded_neighbours_Å": {"O141": "Si90 1.64, Hf187 1.97", "Si148": "C157 1.84, C149 1.85, C153 1.85, Cl188 2.17", "Hf187": "O141 1.97, O142 2.48, Cl191 2.40, Cl190 2.41, Cl189 2.48, Cl188 2.68", "Cl188": "Si148 2.17, Hf187 2.68"}, "bader_charges_e": {"O141": -1.49, "Si148": 2.93, "Hf187": 2.58, "Cl188": -0.75}, "gap_eV": {"r²SCAN+rVV10": 2.95, "HSE06-D3(BJ)": 3.98}, "dipole_e_Å": -0.21}, {"state": "the surface without what leaves", "energy_eV": 0.64, "lengths_Å": {"Hf187–O141": 1.98}, "height_of_its_Hf_above_the_undisturbed_layer's_highest_heavy_atom_Å": -1.0, "bonded_neighbours_Å": {"O141": "Si90 1.62, Hf187 1.98", "Hf187": "O141 1.98, O134 2.35, O142 2.58, Cl189 2.33, Cl190 2.37, Cl191 2.47"}, "bader_charges_e": {"O141": -1.5, "Hf187": 2.59}, "gap_eV": {"r²SCAN+rVV10": 3.7, "HSE06-D3(BJ)": 4.73}, "dipole_e_Å": -0.92}]}], "not_searched": ["The clean face's reaction N–H* + HfCl₄ → N–HfCl₃* + HCl wasn't searched here."], "rates": {"celsius": [150, 250, 350], "gas_pressure_Pa": 10, "log10_collisions_with_a_site_per_second": [4.2, 4.1, 4.1], "the_whole_molecule": {"vibrations": "estimated", "entropy_of_adsorption_J_per_mol_K_at_250_C_and_1_bar": -164, "desorption": {"log10_rate_constant_per_second": {"r²SCAN+rVV10": ["at once", "at once", "at once"], "rev-vdW-DF2": ["at once", "at once", "at once"], "optB88-vdW": [12.6, "at once", "at once"], "HSE06-D3(BJ)": [12.5, "at once", "at once"], "ωB97M-V": ["at once", "at once", "at once"]}}, "log10_share_of_sites_taken_if_it_did_not_react": {"r²SCAN+rVV10": [-9.4, -10.1, -10.4], "rev-vdW-DF2": [-10.7, -11.1, -11.3], "optB88-vdW": [-8.4, -9.2, -9.8], "HSE06-D3(BJ)": [-8.3, -9.2, -9.7], "ωB97M-V": [-8.9, -9.6, -10.1], "spread": [2.4, 1.9, 1.6]}}, "reactions": [{"equation": "O–H* + HfCl₄ → O–HfCl₃* + HCl"}, {"equation": "O–[C₃H₉Si]* + HfCl₄ → O–HfCl₃* + [C₃H₉Si]Cl, where the inhibitor's group is in square brackets", "vibrations": "estimated", "over_its_transition_state_from_the_bound_molecule": {"log10_prefactor_per_second_at_250_C": 11.5, "log10_rate_constant_per_second": {"r²SCAN+rVV10": [-10.0, -5.9, -3.1], "rev-vdW-DF2": [-11.6, -7.2, -4.2], "optB88-vdW": [-11.0, -6.7, -3.7], "HSE06-D3(BJ)": [-9.2, -5.2, -2.5], "ωB97M-V": [-7.3, -3.7, -1.3], "spread": [4.3, 3.5, 2.9]}}, "log10_rate_per_site_per_second_if_it_were_the_only_reaction": {"r²SCAN+rVV10": [-19.4, -15.9, -13.5], "rev-vdW-DF2": [-22.3, -18.3, -15.5], "optB88-vdW": [-19.4, -15.9, -13.5], "HSE06-D3(BJ)": [-17.5, -14.4, -12.2], "ωB97M-V": [-16.2, -13.3, -11.3], "spread": [6.1, 5.0, 4.2]}}]}}, "on_the_layer_with_one_molecule_missing": {"the_layer_alone": {"room_above_the_roomiest_site_Å": 5.9, "gap_eV": {"r²SCAN+rVV10": 4.68, "HSE06-D3(BJ)": 5.07}, "band_edges_from_the_vacuum_eV": {"r²SCAN+rVV10": {"highest_filled": -5.59, "lowest_empty": -0.91}, "HSE06-D3(BJ)": {"highest_filled": -6.21, "lowest_empty": -1.14}}, "dipole_e_Å": -0.36}, "binding": {"doubts": ["Some of these results are doubtful; see the notes after them."], "value": {"quantity": "adsorption energy of the whole precursor, which is negative where it binds", "eV": {"r²SCAN+rVV10": -1.82, "HSE06-D3(BJ)": -2.0, "optB88-vdW": -1.9, "rev-vdW-DF2": -1.59, "ωB97M-V": -1.93}, "agreement": "The slab's 5 methods with dispersion agree on the sign, and span 0.41 eV, or 23% of r²SCAN+rVV10's value."}, "held_by": "bonding of its Hf to the face's O and hydrogen bonding of its Cl to the face's H", "shortest_distances_Å": {"its Cl to the face's H": 2.3, "its Hf to the face's O": 1.96}, "height_of_its_Hf_above_the_undisturbed_layer's_highest_heavy_atom_Å": -0.3, "bader_charge_of_the_bound_molecule_e": -0.17, "changes_among_the_surface's_own_bonds": "N104–H142 formed, and O139–H142 parted", "notes_on_the_results": {"doubts": ["A proton of the surface has already moved in the bound state, from which no path was searched, so a barrier from it is an upper limit, and a rate that waits on it a lower one."]}}, "reactions": [{"sort": "exchange of its Cl with the face's O–H", "equation": "O–H* + HfCl₄ → O–HfCl₃* + HCl"}, {"sort": "an attack across the Si–O bond that anchors the inhibitor", "equation": "O–[C₃H₉Si]* + HfCl₄ → O–HfCl₃* + [C₃H₉Si]Cl", "outcome": "DFT converged a saddle, which in the learned potential leads from the whole precursor to the products. On the way in between the inhibitors, the potential found no hump that lay above both its own top of the reaction and a level 1.1 eV under the gas.", "values": [{"quantity": "energy of the saddle, from the layer and the gas apart", "eV": {"r²SCAN+rVV10": 1.55, "HSE06-D3(BJ)": 1.4, "optB88-vdW": 1.55, "rev-vdW-DF2": 1.77, "ωB97M-V": 1.27}, "agreement": "The slab's 5 methods with dispersion agree on the sign, and span 0.50 eV, or 32% of r²SCAN+rVV10's value."}, {"quantity": "barrier, from the bound precursor to the saddle", "eV": {"r²SCAN+rVV10": 3.37, "HSE06-D3(BJ)": 3.41, "optB88-vdW": 3.45, "rev-vdW-DF2": 3.37, "ωB97M-V": 3.2}, "agreement": "The slab's 5 methods with dispersion span 0.25 eV, or 7% of r²SCAN+rVV10's value."}, {"quantity": "reaction energy with all the products on the surface, from the layer and the gas apart", "eV": {"r²SCAN+rVV10": -0.23, "HSE06-D3(BJ)": -0.44, "optB88-vdW": -0.22, "rev-vdW-DF2": 0.0, "ωB97M-V": -0.38}, "agreement": "The slab's 5 methods with dispersion span 0.44 eV, or 191% of r²SCAN+rVV10's value."}, {"quantity": "reaction energy with its last product in the gas, from the layer and the gas apart", "eV": {"r²SCAN+rVV10": 0.4, "HSE06-D3(BJ)": 0.32, "optB88-vdW": 0.55, "rev-vdW-DF2": 0.55, "ωB97M-V": 0.33}, "agreement": "The slab's 5 methods with dispersion agree on the sign, and span 0.23 eV, or 58% of r²SCAN+rVV10's value."}], "states": [{"state": "the reaction's top", "energy_eV": 1.55, "lengths_Å": {"Si149–Cl176": 2.5, "Hf175–O141": 2.18, "Si149–O141": 2.26, "Hf175–Cl176": 2.6}, "height_of_its_Hf_above_the_undisturbed_layer's_highest_heavy_atom_Å": -1.1, "bonded_neighbours_Å": {"O141": "Si90 1.65, Si149 2.26, Hf175 2.18", "Si149": "C158 1.85, C154 1.87, C150 1.87, O141 2.26, Cl176 2.50", "Hf175": "O141 2.18, O143 2.20, Cl179 2.36, Cl177 2.46, Cl178 2.52, Cl176 2.60, N102 2.49", "Cl176": "Si149 2.50, Hf175 2.60"}, "bader_charges_e": {"O141": -1.55, "Si149": 2.86, "Hf175": 2.56, "Cl176": -0.69}, "gap_eV": {"r²SCAN+rVV10": 3.61, "HSE06-D3(BJ)": 4.65}, "dipole_e_Å": -1.02}, {"state": "the products on the surface", "energy_eV": -0.23, "lengths_Å": {"Si149–Cl176": 2.09, "Hf175–O141": 1.97, "Si149–O141": 5.05, "Hf175–Cl176": 4.41}, "height_of_its_Hf_above_the_undisturbed_layer's_highest_heavy_atom_Å": -1.3, "bonded_neighbours_Å": {"O141": "Si90 1.62, Hf175 1.97", "Si149": "C150 1.85, C154 1.85, C158 1.86, Cl176 2.09", "Hf175": "O141 1.97, O143 2.32, Cl179 2.34, Cl178 2.38, Cl177 2.50, N102 2.48, Si90 2.91", "Cl176": "Si149 2.09"}, "bader_charges_e": {"O141": -1.47, "Si149": 2.95, "Hf175": 2.54, "Cl176": -0.79}, "gap_eV": {"r²SCAN+rVV10": 3.9, "HSE06-D3(BJ)": 4.93}, "dipole_e_Å": -0.76}, {"state": "the surface without what leaves", "energy_eV": 0.4, "lengths_Å": {"Hf175–O141": 1.99}, "height_of_its_Hf_above_the_undisturbed_layer's_highest_heavy_atom_Å": -1.2, "bonded_neighbours_Å": {"O141": "Si90 1.62, Hf175 1.99", "Hf175": "O141 1.99, O143 2.34, Cl179 2.33, Cl178 2.38, Cl177 2.48, N102 2.50, Si90 2.92"}, "bader_charges_e": {"O141": -1.48, "Hf175": 2.53}, "gap_eV": {"r²SCAN+rVV10": 3.89, "HSE06-D3(BJ)": 4.92}, "dipole_e_Å": -1.1}]}], "not_searched": ["The clean face's reaction N–H* + HfCl₄ → N–HfCl₃* + HCl wasn't searched here."], "rates": {"celsius": [150, 250, 350], "gas_pressure_Pa": 10, "log10_collisions_with_a_site_per_second": [4.2, 4.1, 4.1], "the_whole_molecule": {"vibrations": "estimated", "entropy_of_adsorption_J_per_mol_K_at_250_C_and_1_bar": -194, "desorption": {"log10_prefactor_per_second_at_250_C": 18.0, "arrhenius_activation_energy_eV_at_250_C": {"r²SCAN+rVV10": 1.8, "rev-vdW-DF2": 1.57, "optB88-vdW": 1.88, "HSE06-D3(BJ)": 1.98, "ωB97M-V": 1.91}, "log10_rate_constant_per_second": {"r²SCAN+rVV10": [-3.4, 0.7, 3.5], "rev-vdW-DF2": [-0.7, 2.9, 5.3], "optB88-vdW": [-4.3, 0.0, 2.9], "HSE06-D3(BJ)": [-5.6, -1.0, 2.0], "ωB97M-V": [-4.7, -0.3, 2.6], "spread": [4.9, 3.9, 3.3]}}, "log10_share_of_sites_taken_if_it_did_not_react": {"r²SCAN+rVV10": [0.0, 0.0, -0.1], "rev-vdW-DF2": [0.0, 0.0, -1.3], "optB88-vdW": [0.0, 0.0, 0.0], "HSE06-D3(BJ)": [0.0, 0.0, 0.0], "ωB97M-V": [0.0, 0.0, 0.0], "spread": [0.0, 0.0, 1.3]}}, "reactions": [{"equation": "O–H* + HfCl₄ → O–HfCl₃* + HCl"}, {"equation": "O–[C₃H₉Si]* + HfCl₄ → O–HfCl₃* + [C₃H₉Si]Cl, where the inhibitor's group is in square brackets", "vibrations": "estimated", "over_its_transition_state_from_the_bound_molecule": {"log10_prefactor_per_second_at_250_C": 13.1, "log10_rate_constant_per_second": {"r²SCAN+rVV10": [-27.6, -19.8, -14.5], "rev-vdW-DF2": [-27.5, -19.8, -14.5], "optB88-vdW": [-28.5, -20.5, -15.1], "HSE06-D3(BJ)": [-28.0, -20.1, -14.8], "ωB97M-V": [-25.6, -18.2, -13.1], "spread": [2.9, 2.3, 2.0]}}, "log10_rate_per_site_per_second_if_it_were_the_only_reaction": {"r²SCAN+rVV10": [-27.6, -19.8, -14.6], "rev-vdW-DF2": [-27.5, -19.8, -15.7], "optB88-vdW": [-28.5, -20.5, -15.2], "HSE06-D3(BJ)": [-28.0, -20.1, -14.8], "ωB97M-V": [-25.6, -18.2, -13.2], "spread": [2.9, 2.3, 2.5]}}]}}, "notes_on_the_results": {"doubts": ["The crystal's own narrow channels run straight through the slab, to its held back. Its lowest empty level lies at its back."]}, "run_times": ["annealing of the layer with the learned potential PET-MAD and D3(BJ), 2 runs (174 to 186 atoms): 568 to 1,217 s each on 16 vCPUs (AMD EPYC).", "search for the precursor's poses on the layer with the learned potential PET-MAD and D3(BJ), 2 runs (179 to 191 atoms): 784 to 905 s each on 16 vCPUs (Intel Xeon).", "search for the precursor's reaction in the layer with the learned potential PET-MAD and D3(BJ), 4 runs (179 to 191 atoms): 2,754 to 3,100 s each on 16 vCPUs (Intel Xeon).", "r²SCAN+rVV10 relaxation of a molecule in the DFT code, with the learned potential PET-MAD choosing the steps, 4 runs (2 to 14 atoms): 15 to 55 s each on 8 vCPUs (AMD EPYC, Intel Xeon).", "r²SCAN+rVV10 single point of a molecule in the DFT code, with a search for lower electronic states, 4 runs (2 to 14 atoms): 16 to 77 s each on 8 vCPUs (AMD EPYC, Intel Xeon).", "r²SCAN+rVV10 relaxation, with the learned potential PET-MAD choosing the steps, 18 runs (165 to 191 atoms): 29 to 190 s each on 16 vCPUs (AMD EPYC, Intel Xeon).", "anneals by molecular dynamics, and relaxations with a learned potential, and not DFT, 6 runs (179 to 191 atoms): 136 to 189 s each on one shared H100.", "r²SCAN+rVV10 single point, with a search for lower electronic states, 15 runs (165 to 191 atoms): 95 to 354 s each on 16 vCPUs (AMD EPYC, Intel Xeon).", "r²SCAN+rVV10 held relaxation, with the learned potential PET-MAD choosing the steps, 2 runs (179 to 191 atoms): 122 to 124 s each on 16 vCPUs (Intel Xeon).", "r²SCAN+rVV10 search for a saddle in the DFT code, with the learned potential PET-MAD choosing the steps, 2 runs (179 to 191 atoms): 128 to 212 s each on 16 vCPUs (AMD EPYC, Intel Xeon).", "rev-vdW-DF2 single point, with a search for lower electronic states, 2 runs (174 to 186 atoms): 71 to 76 s each on 16 vCPUs (AMD EPYC).", "optB88-vdW single point, with a search for lower electronic states, 2 runs (174 to 186 atoms): 66 to 76 s each on 16 vCPUs (AMD EPYC, Intel Xeon).", "HSE06-D3(BJ) single point, with a search for lower electronic states, 2 runs (174 to 186 atoms): 14 to 19 s each on one H200.", "ωB97M-V single point, with a search for lower electronic states, 2 runs (174 to 186 atoms): 34 to 38 s each on one H200.", "rev-vdW-DF2 single point of a molecule in the DFT code, with a search for lower electronic states, 4 runs (2 to 14 atoms): 15 to 36 s each on 8 vCPUs (AMD EPYC).", "optB88-vdW single point of a molecule in the DFT code, with a search for lower electronic states, 4 runs (2 to 14 atoms): 11 to 36 s each on 8 vCPUs (AMD EPYC).", "HSE06-D3(BJ) single point of a molecule in the DFT code, with a search for lower electronic states, 4 runs (2 to 14 atoms): 14 to 46 s each on 8 vCPUs (AMD EPYC).", "ωB97M-V single point of a molecule in the DFT code, with a search for lower electronic states, 4 runs (2 to 14 atoms): 35 to 95 s each on 8 vCPUs (AMD EPYC).", "rev-vdW-DF2 single points on 6 structures in the DFT code, with a search for lower electronic states (191 atoms): 1,046 s on 16 vCPUs (Intel Xeon).", "optB88-vdW single points on 6 structures in the DFT code, with a search for lower electronic states (191 atoms): 364 s on 16 vCPUs (AMD EPYC).", "HSE06-D3(BJ) single points on 6 structures in the DFT code, with a search for lower electronic states (191 atoms): 98 s on one H100.", "ωB97M-V single points on 6 structures in the DFT code, with a search for lower electronic states (191 atoms): 275 s on one H100.", "rev-vdW-DF2 single points on 7 structures in the DFT code, with a search for lower electronic states (179 atoms): 447 s on 16 vCPUs (AMD EPYC).", "optB88-vdW single points on 7 structures in the DFT code, with a search for lower electronic states (179 atoms): 401 s on 16 vCPUs (AMD EPYC).", "HSE06-D3(BJ) single points on 7 structures in the DFT code, with a search for lower electronic states (179 atoms): 104 s on one H100.", "ωB97M-V single points on 7 structures in the DFT code, with a search for lower electronic states (179 atoms): 318 s on one H100."]}